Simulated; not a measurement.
{"formula": "TlHgBrF2", "space_group": "P2_1/m", "property": "effective masses", "method": {"name": "r²SCAN+rVV10 without spin–orbit coupling or phonons, as the bare bands' conductivity masses, averaged over each edge's carriers at 300 K", "program": "The DFT code and BoltzTraP2 26.3.1", "known_error": "In our tests against HSE06 with spin–orbit coupling, r²SCAN's mean masses were 8% off for the electrons of 12 semiconductors and 13% off for the holes of nine, which were mostly too light."}, "notes": ["A carrier's mass is the harmonic mean over directions.", "The distance to the next band is the least at one k-point, among the states within 0.1 eV of the edge.", "Spin–orbit coupling on its heavy atoms can change the masses markedly.", "Coordinates of k are in the reciprocal axes of the conventional cell.", "The remaining notes are on the crystal's structure and ground state.", "Without spin–orbit coupling, the gap in r²SCAN+rVV10 of a halide of Tl or Pb is typically about 10% too narrow."], "caution": "The crystal's structure or ground state is in some doubt; see the notes after the results.", "values": {"electron_mass_mₑ": 0.58, "electron_masses_by_direction_mₑ": {"at 6° from c": 0.42, "at 6° from the normal to the bc plane": 0.66, "along b": 0.78}, "electron_density_of_states_mass_mₑ": 0.59, "effective_density_of_conduction_states_at_300_K_per_cm3": 1.1e+19, "conduction_bottom_at": "zone-boundary point k = (0, 0, 0.5)", "distance_to_the_next_conduction_band_eV": 1.06, "hole_mass_mₑ": 2.0, "hole_masses_by_direction_mₑ": {"at 12° from c": 1.1, "along b": 1.9, "at 12° from the normal to the bc plane": 10}, "hole_density_of_states_mass_mₑ": 4.3, "effective_density_of_valence_states_at_300_K_per_cm3": 2.2e+20, "valence_top_at": "near k = (0.01, 0.26, −0.5)", "distance_to_the_next_valence_band_eV": 0.09}, "structure": {"cell": {"a": 6.461, "b": 4.015, "c": 8.645, "beta": 105.36}, "sites": [["Tl", "2e", 0.2273, 0.25, 0.4251], ["Hg", "2e", 0.2022, 0.25, 0.9245], ["Br", "2e", 0.5519, 0.25, 0.8277], ["F", "2e", 1.0186, 0.25, 0.648], ["F", "2e", 1.0077, 0.25, 0.1135]], "relaxed_in": "r²SCAN+rVV10", "starting_structure": "a calculated one from the Alexandria database"}, "ground_state": {"method": "r²SCAN+rVV10", "program": "dft", "energy_above_hull_meV_per_atom": 18, "magnetic_order": "none"}, "notes_on_the_results": {"notes": ["The remaining notes are on the crystal's structure and ground state.", "The crystal's strongest bonds, judged by their lengths, formed layers before its relaxation, and now form a three-dimensional network."]}, "run_times": {"this_property": ["r²SCAN+rVV10 single point with band energies, 5 runs (10 atoms, 48 k-points): from 5 s (bands at 74 k-points) to 24 s (bands at 320 k-points) on 16 vCPUs (Intel Xeon), summing to 65 s.", "r²SCAN+rVV10 single point with band energies (10 atoms, 48 k-points, bands at 1 k-point): 12 s on 4 vCPUs (Intel Xeon).", "BoltzTraP2, band interpolation and Boltzmann transport (10 atoms, 3 bands, 587 irreducible k-points): 5 s on 4 vCPUs (AMD EPYC).", "Together these used 18 vCPU-minutes."]}}